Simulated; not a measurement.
{"formula": "CaSc2S4", "space_group": "Pnma", "property": "Seebeck coefficient against doping and temperature", "of": {"carriers": "holes"}, "method": {"name": "Boltzmann equation at a constant relaxation time, on r²SCAN's bands with spin–orbit coupling", "program": "The DFT code and BoltzTraP2 26.3.1", "known_error": "In our only tests with gaps over 1 eV in r²SCAN, on three oxides and TiCoSb, whose gaps reach 2.2 eV, it fell short of all 14 measured coefficients, typically by a third. Our checks add no k-points between the lines that a note describes, so a value can occasionally be off by several times what they show, above all where many bands cross near an edge, as in a supercell."}, "notes": ["Each mass is that of one parabolic band with as many holes and the same conductivity or Seebeck coefficient.", "The values without an axis are for grains of all orientations side by side.", "While one sign of carrier conducts, the coefficient depends on how the relaxation time changes with energy, and not on its length. The second set of values has scattering in proportion to the density of states, which in doped crystals missed measurements by more, nearly always falling short, and sometimes had the wrong sign.", "The highest power factor is sought among the dopings of 10¹⁷ to 10²¹ per cm³ that give the coefficient the carriers' own sign, and leave the Fermi level within 0.5 eV of the gap.", "Doping only moves the Fermi level in the static crystal's bands, which is crude at 10²¹ per cm³. Phonon drag and polarons are left out, and whether the crystal can be so doped or so heated isn't calculated.", "The remaining notes are on the crystal's structure and ground state.", "The gap in r²SCAN is typically 20 to 30% too narrow, by our tests."], "values": {"net_doping_per_cm3": [1e+18, 1e+19, 1e+20, 1e+21], "seebeck_coefficient_microvolt_per_K": {"300 K": [501, 304, 124, 42], "600 K": [592, 394, 206, 82], "900 K": [657, 459, 267, 118]}, "seebeck_coefficient_with_scattering_by_density_of_states_microvolt_per_K": {"300 K": [463, 267, 88, -9], "600 K": [537, 339, 147, 8], "900 K": [586, 388, 193, 36]}, "seebeck_coefficient_by_axis_microvolt_per_K": {"a": {"300 K": [496, 299, 118, 20], "600 K": [575, 378, 186, 44], "900 K": [626, 428, 234, 70]}, "b": {"300 K": [538, 341, 155, 74], "600 K": [650, 452, 263, 130], "900 K": [728, 530, 337, 169]}, "c": {"300 K": [497, 300, 124, 43], "600 K": [596, 399, 213, 88], "900 K": [666, 469, 278, 125]}}, "conductivity_over_relaxation_time_1e18_per_ohm_m_s": {"300 K": [0.035, 0.35, 3.3, 21], "600 K": [0.03, 0.3, 2.8, 19], "900 K": [0.025, 0.25, 2.4, 18]}, "conductivity_over_relaxation_time_by_axis_1e18_per_ohm_m_s": {"a": {"300 K": [0.072, 0.71, 6.5, 29], "600 K": [0.057, 0.57, 5.2, 26], "900 K": [0.043, 0.42, 3.9, 22]}, "b": {"300 K": [0.012, 0.12, 1.4, 19], "600 K": [0.015, 0.15, 1.5, 19], "900 K": [0.016, 0.17, 1.7, 19]}, "c": {"300 K": [0.021, 0.21, 1.9, 14], "600 K": [0.018, 0.18, 1.7, 13], "900 K": [0.016, 0.16, 1.5, 12]}}, "undoped_seebeck_coefficient_microvolt_per_K": {"900 K": -149}, "undoped_seebeck_coefficient_with_scattering_by_density_of_states_microvolt_per_K": {"900 K": -340}, "undoped_seebeck_coefficient_by_axis_microvolt_per_K": {"a": {"900 K": 540}, "b": {"900 K": -638}, "c": {"900 K": null}}, "undoped_conductivity_over_relaxation_time_1e18_per_ohm_m_s": {"900 K": 0.00023}, "undoped_conductivity_over_relaxation_time_by_axis_1e18_per_ohm_m_s": {"a": {"900 K": 0.00023}, "b": {"900 K": 0.00032}, "c": {"900 K": 0.00015}}, "undoped_carriers_of_each_sign_per_cm3": {"900 K": 4000000000000000.0}, "fermi_level_below_the_valence_band_top_eV": {"300 K": [-0.09, -0.03, 0.06, 0.26], "600 K": [-0.24, -0.12, 0.02, 0.24], "900 K": [-0.41, -0.23, -0.04, 0.21]}, "conductivity_mass_in_electron_masses": {"300 K": [0.8, 0.81, 0.87, 1.4], "600 K": [0.94, 0.95, 1.0, 1.5], "900 K": [1.1, 1.1, 1.2, 1.6]}, "seebeck_mass_in_electron_masses": {"300 K": [1.1, 1.1, 1.0, 1.4], "600 K": [1.1, 1.1, 1.1, 1.4], "900 K": [1.2, 1.2, 1.2, 1.5]}, "highest_power_factor_over_relaxation_time_1e10_W_per_m_K2_s": {"300 K": 5.2, "600 K": 13, "900 K": 25}, "doping_at_that_power_factor_per_cm3": {"300 K": 7e+19, "600 K": 3e+20, "900 K": 8e+20}, "seebeck_coefficient_at_that_power_factor_microvolt_per_K": {"300 K": 154, "600 K": 128, "900 K": 127}, "gap_of_these_bands_eV": 1.64}, "structure": {"cell": {"a": 11.541, "b": 3.735, "c": 13.491}, "sites": [["Ca", "4c", 0.2399, 0.25, 0.1668], ["Sc", "4c", 0.0574, 0.25, 0.3879], ["Sc", "4c", 0.0857, 0.25, 0.9033], ["S", "4c", 0.0916, 0.25, 0.5748], ["S", "4c", 0.298, 0.25, 0.831], ["S", "4c", 0.3747, 0.25, 0.533], ["S", "4c", 0.4668, 0.25, 0.285]], "relaxed_in": "r²SCAN", "starting_structure": "a measured one from the Crystallography Open Database"}, "ground_state": {"method": "r²SCAN", "program": "dft", "energy_above_hull_meV_per_atom": 0, "magnetic_order": "none"}, "notes_on_the_results": {"notes": ["The bands have a gap of 1.64 eV, against a gap of 1.65 eV without spin–orbit coupling.", "The sums count the calculated bands' states within 1.2 eV of the band edges, with BoltzTraP2's limit on the Fermi function's argument (fd._FD_XMAX) set to 60. For the second set, our script finds the mean squared velocity at each energy in bins of 0.005 meV, on up to eight randomly shifted k-meshes.", "BoltzTraP2 interpolated the bands from 522 k-points that symmetry leaves distinct, and misses further points near the edges by about 2 meV. The crystal's lattice planes lie up to 13.5 Å apart, so each k-point near a band edge was put on a line of 16 across the zone, at right angles to those planes. As a check, the sums were repeated with lines of half as many, and with a Fourier series that is smoother from one line to the next, each time with other random shifts. That changes the given tables of Seebeck coefficients and conductivities by 2% or less, with a coefficient's size taken as at least 86 μV/K and at most 500. Any that it changes by over 5%, or doesn't give, is null, as is an axis's coefficient wherever its conductivity is. So is any mass or power factor that rests on one, or itself changes by over 10%, or whose best doping isn't settled.", "The undoped values hang on the gap, and the coefficient above all on the assumption that electrons and holes have the same relaxation time. At 900 K they hold only for a perfect crystal, since a real one's defects can outnumber so few carriers. At 300 and 600 K so few carriers cross the gap that they aren't given."]}, "run_times": {"this_property": ["r²SCAN+SOC single point with band energies, 3 runs (28 atoms, 20 k-points): from 55 s (bands at 24 k-points) to 1.7 min (bands at 81 k-points) on 16 vCPUs (AMD EPYC), summing to 4.0 min.", "r²SCAN+SOC single point with band energies, 3 runs (28 atoms, 20 k-points, bands at 128 k-points): 2.4 to 7.8 min each on 16 vCPUs (Intel Xeon), summing to 13 min.", "BoltzTraP2, band interpolation and Boltzmann transport, 3 runs (28 atoms, 24 bands): from 8 s (275 irreducible k-points) to 13 s (522 irreducible k-points) on 4 vCPUs (AMD EPYC), summing to 34 s.", "Together these used 4.5 vCPU-hours."]}}